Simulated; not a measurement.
{"formula": "Pb5Zr4TiO15", "space_group": "Cm", "property": "point defect", "of": {"defect": "Zr vacancy", "site": ["Zr", "2a", 0.4425, 0, 0.704]}, "method": {"name": "r²SCAN supercell at one k-point, searched from several starting structures in PBEsol, corrected for its size, and set against HSE06's band edges", "program": "VASP 6.6.1, with our DFT code for the band edges and the permittivity, and pydefect 0.10.1 for the correction", "known_error": "This sort of defect wasn't checked systematically, but donors' levels deeper than 0.1 eV were 0.4 eV from measured ones on average, and anion vacancies' 0.6 eV; formation energies were 0.5 eV off for Schottky and Frenkel pairs, nearly all in halides, and a like calculation of neutral oxygen vacancies was 0.8 eV off."}, "notes": ["The band edges are HSE06's, by our DFT code, 4.0 eV apart. Aligned by the mean electrostatic potential, HSE06's valence-band top lies 0.44 eV below r²SCAN's, and its conduction-band bottom 0.24 eV above r²SCAN's, whose gap is 3.31 eV with the supercell's settings. These values leave out spin–orbit coupling, which narrows the ground state's gap by 0.20 eV. Unless it is said below, a deep level stays put while those edges move, so its depth changes by that edge's shift.", "Each charge's spin was chosen at a k-point that splits degenerate levels, and in PBEsol unless another came close there, so a higher one may be the true one. Only the nearest neighbours are listed, so longer bonds may be left out.", "The remaining notes are on the crystal's structure and ground state.", "In a wide-gap oxide of Ti, V, Nb, Ta, Mo or W, the gap in r²SCAN is typically 0 to 15% below the measured edge of absorption, by our tests.", "With spin–orbit coupling a gap in r²SCAN is usually too narrow, so it needn't be nearer the real one than the gap without."], "caution": "Some of these results are doubtful; see the notes after them.", "structure": {"cell": {"a": 5.959, "b": 5.865, "c": 20.567, "beta": 90.74}, "sites": [["Pb", "2a", 0, 0, 0], ["Pb", "2a", 0.0004, 0, 0.204], ["Pb", "2a", -0.0019, 0, 0.7963], ["Pb", "2a", -0.0017, 0, 0.408], ["Pb", "2a", 0.9945, 0, 0.5936], ["Zr", "2a", 0.4425, 0, 0.704], ["Zr", "2a", 0.4457, 0, 0.315], ["Zr", "2a", 0.4443, 0, 0.9077], ["Zr", "2a", 0.4455, 0, 0.1115], ["Ti", "2a", 0.468, 0, 0.5099], ["O", "2a", 0.3956, 0, 0.6049], ["O", "2a", 0.4003, 0, 0.0126], ["O", "2a", 0.4, 0, 0.421], ["O", "2a", 0.3993, 0, 0.8088], ["O", "2a", 0.402, 0, 0.2165], ["O", "4b", 0.1554, 0.2525, 0.5147], ["O", "4b", 0.1613, 0.2368, 0.7122], ["O", "4b", 0.1637, 0.2364, 0.1196], ["O", "4b", 0.1655, 0.2375, 0.3231], ["O", "4b", 0.1624, 0.2363, 0.9157]], "relaxed_in": "r²SCAN", "starting_structure": "a calculated one from the Materials Project"}, "values": {"stable_charges": null, "transition_levels": null, "formation_energy_with_fermi_level_at_valence_band_top_eV": null, "formation_energy_with_fermi_level_in_mid_gap_eV": null}, "ground_state": {"method": "r²SCAN", "program": "our DFT code", "energy_above_hull_meV_per_atom": 34, "magnetic_order": "none"}, "notes_on_the_results": {"notes": ["Charges from +4 to −4 were calculated, in a supercell of 125 atoms whose images lie 9.3 Å apart. There, at one mean-value k-point, away from Γ, VASP relaxed 71 defect structures with PBEsol, and then, with r²SCAN, the best at each charge that the defect held. A relaxation stops, often at its first step in the second functional, once it is predicted to gain under 4 meV more in the first or 8 meV in the second, and that gain is counted. One that runs out of steps may have up to 50 meV left. The size correction (after Kumagai and Oba) uses a static permittivity of 22 to 62 by axis. Of three sites it is on the one that is lowest at a charge of −4, by 0.11 and 0.24 eV in PBEsol. Its other charges were started only there, and on another site its levels may differ. Of the four sites that Zr has, only three were calculated.", "The defect's levels aren't settled, since at a charge of +2 a run didn't finish or didn't settle.", "The study goes on without counting those runs of the defect, so none of the numbers below is settled. As the Fermi level rises through the gap, the defect's charge goes from +1 to 0, then −4. (+1/0) lies 0.63 eV above the valence-band top and 3.37 eV below the conduction-band bottom. (0/−4) lies 0.91 eV above the valence-band top and 3.08 eV below the conduction-band bottom. It takes more than one electron at once (negative U), and there the charge −1 lies 0.15 eV higher, −2 lies 0.30 eV higher and −3 lies 0.22 eV higher with its hole self-trapped (and its self-interaction taken out).", "At a charge of −4, one Pb atom nearby moves 1.1 Å towards the site, and then has 3 O at 2.25 to 2.47 Å, while 2 other Pb atoms move 0.9 to 1.0 Å towards the site. At a charge of 0, with two unpaired electrons and 86% of the atoms' spin on two O, one O atom nearby moves 1.5 Å, and then has 1 O at 1.24 Å. At a charge of +1, with one unpaired electron and 78% of the atoms' spin on three O, one O atom nearby moves 1.9 Å, into the empty site, and then has 2 O at 1.36 Å.", "Formation energy, not settled: 0.63 eV with the Fermi level in mid-gap (4.35 eV at the valence-band top and −7.36 eV at the conduction-band bottom), under the conditions of growth that favour the defect most, with a chemical potential, counted from the element at 0 K, of −9.03 eV for Zr, in equilibrium with O₂ gas at 1000 K and 1 bar and solid ZrO₂ from the Materials Project. Under the conditions that favour it least, it costs 2.79 eV more. Where the energy is below zero, the defect would form until it had moved the Fermi level. These energies put the crystal 34 meV per atom above its competing phases of other formulas, so it is taken as level with them, which narrows the chemical potentials' range or fixes them.", "At a charge of 0 the defect can capture an electron from the conduction-band bottom, which frees 2.94 eV. Its luminescence isn't settled, since its levels aren't, so these numbers are only for information. The atoms then move, by 23.6 amu^½ Å in mass-weighted distance, and give 1.07 eV to phonons, so the emission peaks at 1.87 eV. Of that relaxation, 0.20 eV is the correction for the cell's size, mostly for the ions' polarisation beyond it. The motion and its forces are only those within the cell. By the forces that set off that motion, the phonons' mean energy is 104 meV, and so the Huang–Rhys factor is 10. That makes the band 0.78 eV wide at half its height in the cold, and 0.80 eV at 300 K. The two states' parabolas cross 0.82 eV up, which is the classical barrier to capture without light. Any error in HSE06's gap passes into these energies. This capture is at the level (0/−1), 1.06 eV above the valence-band top and 2.94 eV below the conduction-band bottom. That isn't among the levels above, since the state at a charge of −1 misses being stable by 0.15 eV where it comes nearest. In that state, with one unpaired electron and 87% of the atoms' spin on two O, one O atom nearby moves 1.4 Å, and then has 1 O at 1.33 Å.", "At a charge of +2 at least one starting structure didn't settle, or rearranged the whole cell, and is left out. At a charge of −2 or above, the vacancy's holes can bond the anions around it in many ways. So further starting structures brought those anions together, or moved one towards the empty site. The most promising new structures, if any, were also relaxed in r²SCAN, and count where it finds them clearly lower. A still lower one isn't ruled out.", "These further numbers aren't settled. States at a charge of +4, +3 and +2 aren't counted, since this method can't put a further, loosely held hole on the same footing as the trapped first one. If they are counted, then by r²SCAN's own states, at +4, +3, +2, +1, 0, −1, −2, −3 and −4, without the trapped one, (+4/+3) lies 0.49 eV above the valence-band top, (+3/+2) lies 0.51 eV above the valence-band top and (+2/+1) lies 0.58 eV above the valence-band top."]}, "run_times": {"this_property": ["Our DFT code, r²SCAN single point (25 atoms, 32 k-points): 38 s on 4 vCPUs (Intel Xeon Platinum 8259CL).", "Our DFT code, HSE06 single point with band energies (25 atoms, 25 k-points, bands at 4 k-points): 3.2 min on 16 vCPUs (AMD EPYC).", "Our DFT code, r²SCAN single point with band energies (25 atoms, 50 k-points, bands at 4 k-points): 32 s on 4 vCPUs (Intel Xeon 6975P-C).", "Our DFT code, r²SCAN DFPT Γ-point phonons, permittivity and Born charges with their ground state (25 atoms, 32 k-points, further k-points of its own for the field's response): 6.8 min on 4 vCPUs (Intel Xeon 6975P-C).", "pydefect, finite-size charge corrections, 79 runs: 2 to 14 s each on 4 vCPUs, summing to 4.6 min.", "Its runs, timed or not, include those on the perfect crystal, and any on an element, but not those behind its hull of competing phases."]}}